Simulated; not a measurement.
{"formula": "V2Ru3Ir", "space_group": "P2/m", "property": "relaxed structure and formation energy", "method": {"name": "r²SCAN", "program": "dft", "known_error": "On alloys and other crystals with few anions or none in our tests, it missed measured formation enthalpies by 0.05 eV per atom and volumes by 1.5% on average. Its competing phases and elements may have used any of our builds. Put on one zero, their energies agreed within 0.13 meV per atom in nine of ten, but about one magnetic run in fifty ended in another state."}, "notes": ["A learned potential took the relaxation's first steps, and DFT finished it. No distortion of lower symmetry was looked for, except any that an order of spins or orbitals brings, so the crystal may be unstable against one.", "The values with spin–orbit coupling rest on a further run, with no atom moved. All the others leave it out.", "The hull is built from a list of measured and predicted phases of these elements, in the same method. Most of those were relaxed by a learned potential and then loosely by DFT, which in a few left the potential's cell as it was.", "In our tests the cohesive energies of 22 transition metals missed by 0.4 eV per atom on average, and a compound carries its elements' errors in proportion.", "The states at the Fermi level are averaged over about 0.1 eV.", "A label such as Ru1 counts that element's sites, in the structure's order.", "The formation energy is relative to bcc V, hcp Ru and fcc Ir.", "Our list of phases has no other structure of this formula, so none was compared."], "structure": {"cell": {"a": 4.524, "b": 2.807, "c": 6.47, "beta": 99.1}, "sites": [["V", "2m", 0.2257, 0, 0.321], ["Ru", "1b", 0, 0.5, 0], ["Ru", "2n", 0.2665, 0.5, 0.6476], ["Ir", "1d", 0.5, 0, 0]], "relaxed_in": "r²SCAN", "before_relaxation": {"source": "a calculated one from the Alexandria database", "space_group": "P2/m", "cell": {"a": 4.562, "b": 2.813, "c": 6.557, "beta": 99.01}, "sites": [["V", "2m", 0.2289, 0, 0.3212], ["Ru", "1b", 0, 0.5, 0], ["Ru", "2n", 0.2662, 0.5, 0.6482], ["Ir", "1d", 0.5, 0, 0]]}}, "values": {"formation_energy_eV_per_atom": -0.254, "energy_above_hull_meV_per_atom": 85, "cohesive_energy_eV_per_atom": 6.15, "band_gap_eV": 0.0, "states_at_fermi_level_per_eV_per_atom": 0.77, "unenhanced_sommerfeld_coefficient_mJ_per_K2_per_mol_of_atoms": 1.82, "density_g_per_cm3": 12.22, "volume_Å3_per_atom": 13.52, "magnetic_order": "none", "formation_energy_with_spin_orbit_eV_per_atom": -0.256, "band_gap_with_spin_orbit_eV": 0.0, "states_at_fermi_level_with_spin_orbit_per_eV_per_atom": 0.77, "dimensions_of_bonding": 3, "is_polar": false, "nearest_neighbours_Å": {"V–Ru": 2.52, "V–Ir": 2.58}, "neighbours": {"V": "8 Ru (2 at 2.52, 2 at 2.58 and 4 at 2.67 Å), 1 Ir at 2.58 Å and 3 V (2 at 2.81 and 1 at 3.12 Å)", "Ru1": "4 V at 2.58 Å, 4 Ir at 2.66 Å and 4 Ru (2 at 2.74 and 2 at 2.81 Å) [cuboctahedron]", "Ru2": "6 V (2 at 2.52 and 4 at 2.67 Å), 5 Ru at 2.74 to 3.06 Å and 2 Ir at 2.74 Å", "Ir": "2 V at 2.58 Å, 8 Ru (4 at 2.66 and 4 at 2.74 Å) and 2 Ir at 2.81 Å [cuboctahedron]"}, "lowest_mixture_of_other_formulas": [{"formula": "V3Ru5", "space_group": "Pbam", "share_of_atoms": 0.667, "formation_energy_eV_per_atom": -0.29, "structure_is_by_analogy": true}, {"formula": "VRuIr2", "space_group": "Amm2", "share_of_atoms": 0.333, "formation_energy_eV_per_atom": -0.437, "structure_is_from": "OQMD"}], "energy_above_that_mixture_meV_per_atom": 85}, "notes_on_the_results": {"notes": ["No lower state came from starting with parallel or opposed spins."]}, "run_times": {"relaxation_and_ground_state": ["The learned potential PET-OMat, first guess at the structure, which DFT may not use (6 atoms): 9 s on 4 vCPUs (AMD EPYC).", "r²SCAN single point, 16 runs (6 atoms): from 11 s (560 k-points, light settings) to 48 s (560 k-points, spin-polarised, light settings) on 4 vCPUs (Intel Xeon), summing to 6.6 min.", "r²SCAN single point, 5 runs (12 atoms, spin-polarised, light settings): from 11 s (280 k-points) to 23 s (288 k-points) on 16 vCPUs, summing to 92 s.", "r²SCAN relaxation, 2 runs (6 atoms): 11 s (480 k-points, 6 steps) and 15 s (1,092 k-points, 4 steps) on 16 vCPUs (Intel Xeon).", "r²SCAN single point with band energies (6 atoms, 560 k-points, bands at 707 k-points): 9 s on 16 vCPUs (Intel Xeon).", "r²SCAN single point with density of states (6 atoms, 252 k-points, 2,016-point k-mesh for the density of states): 9 s on 16 vCPUs (Intel Xeon).", "r²SCAN+SOC single point with density of states (6 atoms, 252 k-points, 2,016-point k-mesh for the density of states): 42 s on 16 vCPUs (Intel Xeon).", "Together these used 75 vCPU-minutes."]}}